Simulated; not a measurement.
{"material": "amorphous SiO₂/largely crystalline HfO₂ with an oxide layer of 75% Ho and 25% Nb", "family": "dipole layers between amorphous silica and largely crystalline hafnia", "design": {"dopant": "Nb", "codopant": "Ho", "share": 75}, "added_cations_1e14_per_cm2": {"Ho": 5.44, "Nb": 1.81}, "method": "Learned potentials made this structure. NEP89 quenched the two films, and PET-MAD relaxed them, and then, with every mass set to 25 u, melted the middle of the stack at 5000 K, held it at 3200 K for 4.5 ps, cooled it to 1400 K in 9 ps and then to 100 K, and relaxed it. r²SCAN in our DFT code at 500 eV (PAW, Γ point, dipole correction) then relaxed it for up to 12 steps, towards 0.12 eV/Å. Atoms tagged 0 stayed where the potentials put them, and those tagged 2 moved as one body. The undoped stacks' and crystalline oxides' values were calculated beforehand in our DFT code, with the same PAW files. A threshold shift is the vacuum step of a blank, which is the same stack with a layer of HfO₂, less this stack's. The learned potential is poor for open 4f shells, so it melted Y in place of Ho, and only the DFT relaxation tells the two apart. There Ho is trivalent, with its 4f electrons held in the core, so their levels are left out of the gap.", "check_against_measurements": "This method missed its check: for six elements, differences between mean shifts were 0.32 V off, where 0.25 was allowed and predicting no change gives 0.44. That supports a large change's direction, and not its size. The other quantities are unchecked. No measured shift was compared for Ho. No measured shift was compared for Nb.", "limits": "There is no silicon channel, gate metal or fixed charge, and the layer was put at the interface by hand. The potentials have no explicit long-range electrostatics. PET-MAD's energies favour large dipoles more than r²SCAN's do, so it probably exaggerates differences between layers. The slab's free faces can set its gap. The melt's height is fixed by an assumed volume for each oxide, which the added thickness mostly repeats.", "note": "This is one small glass. Its step scatters from glass to glass by 0.6 to 1.2 V, depending on the layer, so only the mean of many is a prediction. A state's shares are as our DFT code divides it among the atoms, and another division would give other shares.", "caution": "Some of these results are doubtful; see the notes after them.", "zero_of_the_shifts": "The blank only adds HfO₂ to HfO₂, which should shift nothing, yet its vacuum step lies 0.26 ± 0.05 V from that of the stack with no layer, for an unknown cause. So the zero of these shifts is unsure by about that much, and those from the blank were mostly more negative than the measured ones.", "threshold_shift_of_all_cells_V": {"mean": -0.393, "standard_error": 0.077, "cells": 127, "mean_from_the_stack_with_no_layer": -0.137}, "r2SCAN": {"vacuum_step_hafnia_less_silica_eV": -0.407, "slab_gap_eV": 3.637, "highest_filled_state_shares": {"O": 0.95, "Si": 0.0, "Hf": 0.04, "Ho": 0.0, "Nb": 0.0}, "lowest_empty_state_shares": {"O": 0.3, "Si": 0.0, "Hf": 0.03, "Ho": 0.03, "Nb": 0.63}, "threshold_shift_V": -0.558, "largest_force_left_eV_per_angstrom": 0.082, "dopants": {"Ho": {"effective_coordination_number": 5.91, "oxygen_bond_angstrom": 2.268, "share_of_its_oxygens_on_Si": 0.3, "share_of_its_oxygens_on_Hf": 0.67}, "Nb": {"effective_coordination_number": 4.67, "oxygen_bond_angstrom": 1.933, "share_of_its_oxygens_on_Si": 0.09, "share_of_its_oxygens_on_Hf": 0.64}}, "Si_O_Si_bridges": 42, "oxygens_on_one_Si": 11, "O_O_bonds": 0}, "HSE06_on_that_structure": {"vacuum_step_hafnia_less_silica_eV": -0.451, "slab_gap_eV": 4.791}, "structure_from_the_learned_potentials": {"cell_angstrom": [10.5, 10.5, 29.0], "elements": "O Si Si Si O O O Si O O O O O O O Si O O Si Si O O Si O O Si O O Si O Si O Si O Si O O O Si O O O O O Si Si O O O Si O O O O Si O O Si O O O O O Si O Si O Si Si Si O O O O Hf O O O Hf Hf O Hf O Hf Hf O O Hf O O O O Hf O O O O Hf Hf O O O Hf O O Hf O O O O Hf O Hf Hf O O Hf Hf Hf O O O O O O O O O Hf O O Hf Hf Hf Hf O O O O Hf O O O O Ho O O O O Nb Ho O Nb Ho O Ho Ho O O O O O Ho O O O", "tags": "0001010110010101001110110111000101111000000100001001010101111010110001011212121111122222121211121222222211212221121212112122121111212212112221111111111111111111111111", "positions_angstrom": [[7.743, 0.365, 5.456], [9.655, 6.299, 8.075], [7.18, 1.645, 6.332], [8.255, 6.232, 10.749], [1.966, 5.513, 5.658], [2.78, 3.931, 9.633], [10.245, 7.582, 7.29], [2.326, 9.425, 10.243], [3.685, 8.958, 11.045], [6.762, 8.245, 5.262], [7.498, 1.3, 7.91], [9.792, 0.735, 10.324], [8.402, 5.485, 7.425], [5.28, 8.925, 13.248], [0.429, 5.288, 7.997], [8.362, 2.237, 13.16], [3.124, 0.401, 6.683], [3.268, 7.054, 7.421], [0.357, 8.785, 12.22], [2.018, 3.746, 11.089], [5.143, 4.363, 11.533], [9.973, 4.476, 5.705], [5.451, 5.724, 10.791], [6.949, 5.637, 10.088], [5.882, 6.712, 7.249], [1.69, 6.278, 13.011], [9.279, 9.118, 11.776], [7.426, 10.101, 10.007], [1.796, 0.036, 7.553], [5.55, 1.588, 6.132], [4.544, 6.226, 8.007], [2.0, 0.494, 10.703], [3.195, 3.532, 8.099], [9.328, 6.614, 9.646], [0.08, 2.04, 15.196], [5.903, 4.1, 20.214], [8.712, 5.937, 15.128], [1.057, 1.199, 8.447], [6.973, 10.341, 8.458], [4.412, 6.795, 5.123], [4.245, 4.676, 7.625], [9.366, 8.758, 5.271], [4.045, 2.17, 8.208], [5.452, 6.947, 11.852], [7.913, 9.271, 5.851], [8.308, 4.665, 6.027], [7.144, 5.593, 5.224], [2.264, 9.379, 8.598], [1.487, 5.587, 14.477], [2.872, 6.86, 5.843], [5.365, 10.351, 8.1], [4.544, 6.324, 9.601], [7.734, 9.245, 7.5], [1.092, 8.543, 10.76], [6.051, 6.814, 5.638], [0.679, 2.888, 10.568], [7.751, 3.126, 6.001], [8.63, 10.434, 11.095], [7.976, 0.816, 12.32], [2.668, 2.842, 12.212], [0.424, 7.302, 12.886], [1.903, 3.441, 7.087], [8.286, 6.523, 12.249], [0.908, 4.65, 6.564], [1.667, 5.223, 11.747], [4.315, 8.055, 12.298], [0.64, 10.018, 6.582], [0.274, 8.526, 6.09], [4.538, 0.976, 7.25], [0.751, 1.374, 10.03], [1.712, 7.989, 5.453], [9.879, 2.154, 13.677], [3.434, 7.717, 16.323], [2.093, 5.802, 22.056], [1.92, 3.957, 18.59], [10.066, 2.307, 21.849], [3.152, 2.327, 18.241], [2.094, 9.302, 22.059], [9.791, 5.82, 19.655], [4.457, 5.813, 19.744], [7.75, 3.476, 12.319], [7.191, 4.072, 18.605], [4.861, 1.822, 13.416], [3.56, 9.301, 23.456], [6.224, 0.558, 22.354], [7.339, 2.309, 22.057], [4.812, 5.807, 21.872], [6.224, 7.556, 22.355], [5.705, 5.083, 14.476], [4.855, 0.555, 23.829], [5.781, 5.727, 18.126], [7.67, 4.058, 23.873], [4.498, 9.34, 19.817], [8.584, 4.169, 20.016], [7.271, 2.205, 14.367], [7.337, 9.308, 22.06], [0.647, 7.488, 20.027], [3.56, 2.301, 23.456], [8.816, 2.306, 23.437], [10.109, 7.557, 23.804], [7.668, 0.559, 23.872], [10.065, 5.806, 21.849], [3.558, 5.801, 23.454], [4.811, 9.307, 21.873], [0.731, 2.276, 18.238], [4.501, 2.332, 19.78], [2.412, 7.551, 23.873], [0.694, 4.209, 20.168], [2.412, 4.051, 23.872], [4.855, 7.553, 23.83], [0.98, 0.552, 22.337], [6.3, 0.11, 16.39], [6.958, 0.766, 18.223], [0.98, 4.051, 22.335], [0.667, 0.447, 20.221], [2.411, 0.551, 23.877], [5.874, 3.521, 13.213], [8.816, 5.805, 23.437], [10.427, 5.489, 15.789], [5.774, 2.467, 18.228], [10.11, 4.053, 23.805], [5.874, 9.197, 18.342], [10.107, 0.556, 23.805], [4.855, 4.055, 23.831], [3.333, 0.544, 20.093], [4.812, 2.308, 21.874], [8.526, 0.248, 19.498], [0.528, 5.557, 17.88], [9.86, 9.257, 19.678], [5.955, 7.43, 20.173], [2.094, 2.3, 22.059], [7.128, 7.455, 18.41], [0.979, 7.552, 22.335], [8.815, 9.306, 23.437], [1.92, 0.667, 18.597], [7.338, 5.807, 22.058], [6.026, 7.658, 16.177], [8.606, 7.594, 19.824], [7.67, 7.556, 23.871], [6.224, 4.057, 22.355], [10.065, 9.306, 21.849], [3.405, 9.751, 17.934], [5.892, 0.623, 20.096], [3.17, 5.485, 17.923], [7.234, 7.004, 14.141], [0.659, 9.538, 18.082], [3.439, 7.599, 19.628], [8.189, 2.403, 18.03], [10.297, 3.495, 15.875], [9.594, 9.234, 16.071], [2.658, 1.034, 13.362], [3.355, 4.092, 20.075], [4.671, 9.216, 16.514], [4.583, 5.915, 16.2], [8.525, 8.906, 17.594], [6.165, 0.276, 14.198], [1.869, 7.571, 17.944], [1.642, 1.765, 15.048], [8.346, 8.948, 14.762], [8.313, 5.771, 18.075], [4.064, 10.229, 15.144], [9.924, 0.642, 15.893], [9.656, 2.22, 19.689], [3.097, 7.17, 12.964], [0.248, 7.741, 16.122], [1.073, 9.904, 13.1]]}, "structure_after_r2SCAN": {"cell_angstrom": [10.5, 10.5, 29.0], "elements": "O Si Si Si O O O Si O O O O O O O Si O O Si Si O O Si O O Si O O Si O Si O Si O Si O O O Si O O O O O Si Si O O O Si O O O O Si O O Si O O O O O Si O Si O Si Si Si O O O O Hf O O O Hf Hf O Hf O Hf Hf O O Hf O O O O Hf O O O O Hf Hf O O O Hf O O Hf O O O O Hf O Hf Hf O O Hf Hf Hf O O O O O O O O O Hf O O Hf Hf Hf Hf O O O O Hf O O O O Ho O O O O Nb Ho O Nb Ho O Ho Ho O O O O O Ho O O O", "tags": "0001010110010101001110110111000101111000000100001001010101111010110001011212121111122222121211121222222211212221121212112122121111212212112221111111111111111111111111", "positions_angstrom": [[7.743, 0.365, 5.456], [9.655, 6.299, 8.075], [7.18, 1.645, 6.332], [8.148, 6.259, 10.69], [1.966, 5.513, 5.658], [2.736, 3.918, 9.607], [10.245, 7.582, 7.29], [2.258, 9.405, 10.228], [3.625, 8.892, 10.964], [6.762, 8.245, 5.262], [7.498, 1.3, 7.91], [9.738, 0.725, 10.282], [8.402, 5.485, 7.425], [5.228, 8.771, 13.111], [0.429, 5.288, 7.997], [8.124, 2.293, 13.005], [3.124, 0.401, 6.683], [3.268, 7.054, 7.421], [0.232, 8.742, 12.136], [1.946, 3.765, 11.039], [4.99, 4.223, 11.285], [9.973, 4.476, 5.705], [5.379, 5.622, 10.697], [6.881, 5.608, 10.006], [5.882, 6.712, 7.249], [1.589, 6.258, 12.873], [9.184, 9.088, 11.686], [7.37, 10.067, 9.99], [1.796, 0.036, 7.553], [5.55, 1.588, 6.132], [4.544, 6.226, 8.007], [1.938, 0.476, 10.715], [3.195, 3.532, 8.099], [9.281, 6.606, 9.633], [-0.212, 2.037, 15.005], [5.018, 4.08, 19.694], [8.274, 5.757, 14.739], [1.057, 1.199, 8.447], [6.973, 10.341, 8.458], [4.412, 6.795, 5.123], [4.245, 4.676, 7.625], [9.366, 8.758, 5.271], [4.045, 2.17, 8.208], [5.328, 6.772, 11.842], [7.913, 9.271, 5.851], [8.308, 4.665, 6.027], [7.144, 5.593, 5.224], [2.264, 9.379, 8.598], [1.45, 5.558, 14.336], [2.872, 6.86, 5.843], [5.365, 10.351, 8.1], [4.487, 6.368, 9.583], [7.734, 9.245, 7.5], [1.02, 8.513, 10.701], [6.051, 6.814, 5.638], [0.63, 2.875, 10.532], [7.751, 3.126, 6.001], [8.571, 10.428, 11.052], [7.862, 0.815, 12.222], [2.56, 2.962, 12.25], [0.3, 7.247, 12.781], [1.903, 3.441, 7.087], [8.083, 6.65, 12.158], [0.908, 4.65, 6.564], [1.556, 5.27, 11.578], [4.22, 7.961, 12.18], [0.64, 10.018, 6.582], [0.274, 8.526, 6.09], [4.538, 0.976, 7.25], [0.699, 1.362, 10.013], [1.712, 7.989, 5.453], [9.657, 2.308, 13.482], [2.763, 7.736, 15.908], [1.194, 5.773, 21.53], [1.035, 3.916, 18.011], [9.167, 2.278, 21.323], [2.31, 2.307, 17.717], [1.195, 9.273, 21.533], [8.919, 5.803, 19.164], [3.6, 5.774, 19.209], [7.483, 3.49, 12.145], [6.345, 4.057, 18.104], [4.663, 1.66, 13.118], [2.66, 9.272, 22.93], [5.325, 0.529, 21.828], [6.44, 2.28, 21.531], [3.912, 5.778, 21.346], [5.325, 7.527, 21.829], [5.229, 4.992, 14.228], [3.955, 0.526, 23.303], [4.917, 5.687, 17.601], [6.771, 4.029, 23.347], [3.679, 9.34, 19.299], [7.715, 4.14, 19.522], [7.009, 2.194, 14.184], [6.437, 9.279, 21.533], [-0.19, 7.482, 19.519], [2.66, 2.272, 22.93], [7.917, 2.277, 22.911], [9.209, 7.528, 23.278], [6.769, 0.53, 23.346], [9.166, 5.776, 21.323], [2.659, 5.772, 22.928], [3.912, 9.278, 21.347], [-0.111, 2.188, 17.775], [3.63, 2.333, 19.261], [1.512, 7.522, 23.347], [-0.185, 4.167, 19.607], [1.512, 4.022, 23.346], [3.956, 7.524, 23.304], [0.08, 0.522, 21.811], [5.716, 0.076, 15.987], [6.156, 0.787, 17.803], [0.08, 4.022, 21.808], [-0.18, 0.391, 19.692], [1.512, 0.522, 23.351], [5.569, 3.411, 13.036], [7.917, 5.776, 22.911], [10.023, 5.549, 15.35], [4.934, 2.442, 17.731], [9.211, 4.024, 23.279], [5.129, 9.192, 17.874], [9.208, 0.527, 23.279], [3.956, 4.026, 23.304], [2.485, 0.524, 19.591], [3.913, 2.279, 21.347], [7.713, 0.233, 19.002], [-0.292, 5.657, 17.417], [9.028, 9.21, 19.167], [5.095, 7.384, 19.649], [1.195, 2.271, 21.532], [6.302, 7.41, 17.924], [0.08, 7.523, 21.808], [7.916, 9.277, 22.911], [1.123, 0.632, 18.082], [6.439, 5.778, 21.532], [5.373, 7.596, 15.793], [7.752, 7.564, 19.379], [6.77, 7.527, 23.345], [5.325, 4.028, 21.829], [9.165, 9.277, 21.323], [2.7, 9.792, 17.4], [5.032, 0.604, 19.61], [2.314, 5.475, 17.376], [6.714, 6.934, 13.926], [-0.095, 9.485, 17.56], [2.617, 7.597, 19.121], [7.376, 2.407, 17.532], [10.2, 3.556, 15.656], [9.079, 9.247, 15.744], [2.418, 1.026, 13.246], [2.465, 4.075, 19.514], [4.029, 9.161, 16.049], [3.716, 5.854, 15.647], [7.912, 8.785, 17.165], [6.009, 0.176, 13.906], [1.125, 7.543, 17.516], [1.321, 1.616, 14.955], [7.815, 8.963, 14.434], [7.465, 5.748, 17.604], [3.606, 10.141, 14.598], [9.443, 0.666, 15.532], [8.82, 2.198, 19.187], [2.997, 7.134, 12.886], [-0.298, 7.729, 15.616], [0.894, 9.883, 13.006]]}, "notes_on_the_results": {"known_limit": "Where our DFT code holds a lanthanide's 4f shell in the core, it uses pslibrary's PAW files with an added f projector. That projector was set by agreement with VASP, so a repeat in VASP isn't wholly independent. "}, "run_times": ["melt and quench of 2 cells with the learned potential PET-MAD, 64 runs (166 atoms): 2,017 to 4,886 s each on 4 vCPUs (AMD EPYC, Intel Xeon).", "r²SCAN relaxation in our DFT code, 128 runs (166 atoms): 128 to 1,450 s each on 16 vCPUs (AMD EPYC, Intel Xeon).", "HSE06 single point in our DFT code, 4 runs (166 atoms): 413 to 630 s each on 16 vCPUs (AMD EPYC)."]}